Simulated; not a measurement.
{"formula": "NaCa2GaCl6", "space_group": "R3", "property": "spin–orbit splittings at the band edges", "method": {"name": "r²SCAN with spin–orbit coupling", "program": "dft", "known_error": "In our tests on 11 semiconductors with no atom heavier than tellurium, r²SCAN's split-off energies were typically 5% under the measured ones (in Carrier and Wei, arXiv:cond-mat/0403409), while its gaps are usually too narrow, and its spin splittings have had only one test against measurement (Sakano et al., arXiv:1205.3005)."}, "notes": ["The bands, and so the gap, were made self-consistent with spin–orbit coupling, with no atom moved.", "Coordinates of k are in the reciprocal axes of the conventional cell.", "The remaining notes are on the crystal's structure and ground state.", "The gap of a halide in r²SCAN+rVV10 is typically 25 to 35% too narrow, by our tests."], "structure": {"cell": {"a": 7.111, "c": 18.485}, "sites": [["Na", "3a", 0, 0, 0], ["Ca", "3a", 0, 0, 0.2034], ["Ca", "3a", 0, 0, 0.6977], ["Ga", "3a", 0, 0, 0.4891], ["Cl", "9b", 0.0347, 0.3496, 0.2745], ["Cl", "9b", 0.0665, 0.7142, 0.7736]], "relaxed_in": "r²SCAN+rVV10", "starting_structure": "a calculated one from the Alexandria database"}, "values": {"r²SCAN_gap_without_the_coupling_eV": 4.25, "r²SCAN_gap_with_the_coupling_eV": 4.24, "valence_top_at": "near k = (0.11, 0, 1.44)", "conduction_bottom_at": "zone-boundary point k = (0, 0, 1.5)", "valence_spin_splitting_meV": 3, "valence_spin_splitting_coefficient_α_eV_Å": "under 0.05", "conduction_spin_splitting_meV": 0, "conduction_spin_splitting_coefficient_α_eV_Å": "under 0.05"}, "ground_state": {"method": "r²SCAN+rVV10", "program": "dft", "energy_above_hull_meV_per_atom": 76, "magnetic_order": "none"}, "notes_on_the_results": {"notes": ["Without the coupling, neither edge is a threefold level that lies clear of the other bands, so no split-off energy is given.", "Spins at the valence edge: the band's two branches lie 3.0 meV apart. The edge lies 0.115 Å⁻¹ from the zone-boundary point k = (0, 0, 1.5), where time reversal makes them meet, and 1.8 meV higher than the band there. Near that point they have no splitting that is linear in k, or one with a coefficient under 0.05 eV Å. The fit gives about 0.014, which is too small to be resolved here.", "Spins at the conduction edge: the band's two branches lie within 1 meV of each other. Near the zone-boundary point k = (0, 0, 1.5) they have no splitting that is linear in k, or one with a coefficient under 0.05 eV Å. The fit gives about 0.030, which is too small to be resolved here."]}, "run_times": {"this_property": ["r²SCAN single point, 2 runs (10 atoms): 8 s (50 k-points) and 18 s (162 k-points) on 4 vCPUs (Intel Xeon).", "r²SCAN single point with band energies, 2 runs (10 atoms, 50 k-points): 9 s (bands at 3 k-points) and 27 s (bands at 40 k-points) on 4 vCPUs (Intel Xeon).", "r²SCAN+SOC single point with band energies (10 atoms, 50 k-points, with a search for the band edges over many further k-points): 48 s on 16 vCPUs (Intel Xeon).", "Together these used 17 vCPU-minutes."]}}